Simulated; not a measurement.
{"fragment": "CH2N(CH2)CH2", "formula": "C3H6N", "face": "η₂-CuAl(001)", "about": "Part of a network of reactions for the thermal atomic layer deposition of CuAl on itself. The slab was cut from the crystal at rev-vdW-DF2's lattice (a = 12.064, b = 4.085, c = 6.914 Å), and is 11.3 Å thick, with its lowest 70% of atoms held and Al and Cu outermost. That cell is monoclinic, with β = 124.9°. In rev-vdW-DF2 it had the lowest surface energy of 43 endings of 6 low-index faces that aren't polar, each in its smallest cell, at chemical potentials midway between those of the film's equilibria with its two neighbouring solids. In rev-vdW-DF2's tests of this slab with Cl, CO and an adatom, a finer k-mesh than the energies' moved an energy of adsorption by up to 0.02 eV (1.6%), a wider cell (where the site was the same) by 0.01 eV (1.1%), and more held layers by 0.05 eV (3.6%), where the percentages are of those energies' mean size. The film is taken to be this form of the crystal, though it may grow in another, or be amorphous.", "method": "Plane-wave PAW DFT. rev-vdW-DF2 made the structures and vibrations, from starts that learned potentials proposed, and r²SCAN+rVV10, optB88-vdW and RPBE are single points on those structures. optB88-vdW is close kin to rev-vdW-DF2, so their agreement shows little, and RPBE has no dispersion, so it binds large fragments too weakly. A star marks what is adsorbed. Each fragment is alone in its cell on a clean face, where a film that grows is crowded and rough. Energies are electronic, with no zero-point energy unless they say so. The slab is Al60Cu55, with its lowest 80 atoms held, in a cell of 1.23 nm² by 27.5 Å, with a dipole correction. Its k-mesh is 2×2 shifted for structures and 3×3 shifted for energies, which are extrapolated from a Gaussian smearing of 0.2 eV. Each energy had a search for lower electronic states. rev-vdW-DF2's also tested for a magnet, and the other methods have spin only where it found one. Free molecules and solids were relaxed in rev-vdW-DF2 too, in cells and meshes of their own, and each method has one cutoff for them and the slab. Atoms count as bonded within 1.22 times the sum of their covalent radii plus 0.1 Å, and hollows of different stacking aren't told apart. Wavenumbers are with the slab held still, so by the reduced mass the stretch of a bond to one of its atoms is too low, by up to about half where that atom is much the lighter.", "search": "The learned potential PET-MAD relaxed 112 starts, which were made by docking it at random sites. It then tried 64 changes to the lowest. Another learned potential relaxed 144 more starts. DFT relaxed 2 of the proposed structures.", "known_errors": ["Against 9 binding energies of H, O and small molecules on Ru, Rh and Ir, derived from measurements, the mean absolute error was 0.33 eV (29% of the mean size) in rev-vdW-DF2, 0.49 (43%) in r²SCAN+rVV10, 0.33 (29%) in optB88-vdW and 0.29 (25%) in RPBE. In rev-vdW-DF2, all of them were too strong. RPBE's error is mostly that of NH₃ and two alkanes, which it binds too weakly or not at all. In rev-vdW-DF2, 7 differences between them of over 0.2 eV (0.61 on average) were 25% off, and 100% had the right sign. So rev-vdW-DF2 missed our pass mark (0.2 eV and 25%, with differences under 50% off and 85% right in sign). Trends between faces are barely tested. No measured case had a halogen, a precursor or a large ligand, or was on Mo or a compound.", "A random 75 early fragments were searched again, about three times as hard and from another seed. In rev-vdW-DF2 that found a state over 0.1 eV lower (3% of a mean formation energy) in 6 of them, by at most 0.8 eV. The larger ones among them had had about 50 to 65 starts on PET-MAD, where later ones have 112."], "first_starts_that_became_something_else_on_PET-MAD": {"cyclo[CH2CH2N(CH2)]*": 7}, "formation_energy_eV": {"reaction": "3 CH4(g) + NH3(g) → CH2N(CH2)CH2* + 4.5 H2(g)", "rev-vdW-DF2": 2.67, "r²SCAN+rVV10": 3.14, "optB88-vdW": 2.51, "RPBE": 4.03, "range": "1.52 eV, 49% of their mean size (0.63 eV without RPBE)", "signs": "agree"}, "in_rev-vdW-DF2": {"bonded": "C to 1 Al (×3)", "bonds_to_the_slab_Å": {"C1–Al(s)": [2.16], "C5–Al(s)": [2.16], "C8–Al(s)": [2.08]}, "own_bonds_Å": {"C1–N4": 1.41, "N4–C5": 1.41, "N4–C8": 1.43}, "bader_charge_e": -1.32, "bader_charges_e": {"C1": -0.11, "N4": -1.06, "C5": -0.11, "C8": -0.17}, "work_function_eV": {"clean": 4.09, "with_it": 3.76}, "largest_move_of_a_slab_atom_Å": 0.35, "structure_Å": "C1 0.00 0.00 2.22; H2 -0.41 0.91 2.67; H3 -0.46 -0.89 2.65; N4 1.40 -0.03 2.35; C5 2.10 -1.25 2.22; H6 3.10 -1.18 2.68; H7 1.54 -2.08 2.65; C8 2.12 1.18 2.12; H9 3.13 1.11 2.56; H10 1.58 2.03 2.56; Al(s) -0.80 0.07 0.21; Al(s) 2.56 -1.91 0.21; Al(s) 2.40 1.66 0.11"}, "run_times": ["a search for a fragment's poses with the learned potential PET-MAD (125 atoms): 478 s on 16 vCPUs (AMD EPYC).", "relaxations with a learned potential, and not DFT (125 atoms): 31 s on one shared H100.", "rev-vdW-DF2 relaxation of a slab, 3 runs (115 to 125 atoms): 82 to 355 s each on 16 vCPUs (AMD EPYC, Intel Xeon).", "rev-vdW-DF2 single point on a slab, with a search for lower electronic states, 3 runs (115 to 125 atoms): 61 to 696 s each on 16 vCPUs (AMD EPYC, Intel Xeon).", "r²SCAN+rVV10 single point on a slab, with a search for lower electronic states, 2 runs (115 to 125 atoms): 171 to 788 s each on 16 vCPUs (AMD EPYC, Intel Xeon).", "optB88-vdW single point on a slab, with a search for lower electronic states, 2 runs (115 to 125 atoms): 92 to 266 s each on 16 vCPUs (Intel Xeon).", "RPBE single point on a slab, with a search for lower electronic states, 2 runs (115 to 125 atoms): 43 to 55 s each on 16 vCPUs (AMD EPYC).", "rev-vdW-DF2 force constants of an adsorbate by finite differences in the DFT code, 2 runs (125 atoms): 1,131 to 1,134 s each on 16 vCPUs (AMD EPYC)."]}